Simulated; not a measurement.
{"formula": "TbHo3S6", "space_group": "P2_1/m", "property": "point defect", "of": {"defect": "Zr on Ho's site", "site": ["Ho", "2e", 0.1611, 0.25, 0.5843]}, "method": {"name": "r²SCAN supercell at one k-point, searched from several starting structures in PBEsol, corrected for its size, and set against HSE06's band edges", "program": "VASP 6.6.1, with our DFT code for the band edges and the permittivity, and pydefect 0.10.1 for the correction"}, "notes": ["Only the nearest neighbours are listed, so longer bonds may be left out.", "The remaining notes are on the crystal's structure and ground state.", "Tb and Ho are calculated as trivalent, with their 4f electrons held in the core, so those moments and levels are left out. Their PAW files are pslibrary's, regenerated with an added f projector that was set by agreement with VASP.", "The gap in r²SCAN is typically 20 to 30% too narrow, by our tests."], "caution": "Some of these results are doubtful; see the notes after them.", "structure": {"cell": {"a": 10.966, "b": 3.925, "c": 11.233, "beta": 108.77}, "sites": [["Tb", "2e", 0.0452, 0.25, 0.1913], ["Ho", "2e", 0.1611, 0.25, 0.5843], ["Ho", "2e", 0.4343, 0.25, 0.3317], ["Ho", "2e", 0.682, 0.25, 0.0032], ["S", "2e", 0.1122, 0.25, 0.9626], ["S", "2e", 0.3973, 0.25, 0.5623], ["S", "2e", 0.4774, 0.25, 0.1127], ["S", "2e", 0.7433, 0.25, 0.7757], ["S", "2e", 0.8077, 0.25, 0.2509], ["S", "2e", 0.9184, 0.25, 0.5975]], "relaxed_in": "r²SCAN", "starting_structure": "a calculated one from the Alexandria database"}, "values": {"host_band_gap_eV": 1.9, "stable_charges": [1, 0], "transition_levels": [{"charges": "+1/0", "above_valence_band_eV": 1.86, "below_conduction_band_eV": 0.04, "kind": "shallow donor"}], "formation_energy_with_fermi_level_at_valence_band_top_eV": {"+1": -1.52, "0": 0.34}, "formation_energy_with_fermi_level_in_mid_gap_eV": -0.57, "growth_for_these_energies": {"favours_the_defect": "most", "chemical_potentials_from_elements_at_0_K_eV": {"Zr": -1.82, "Ho": -3.19}, "in_equilibrium_with": ["solid Ho₂S₃ (structure by analogy)", "solid Zr₂S₃ (structure by analogy)"]}}, "ground_state": {"method": "r²SCAN", "program": "our DFT code", "energy_above_hull_meV_per_atom": 3, "magnetic_order_without_4f_moments": "none"}, "notes_on_the_results": {"notes": ["Charges from +1 to −1 were calculated, in a supercell of 60 atoms whose images lie 11.0 Å apart. There, at one mean-value k-point, away from Γ, VASP relaxed 13 defect structures with PBEsol, and then, with r²SCAN, the best at each charge that the defect held. A relaxation stops, often at its first step in the second functional, once it is predicted to gain under 4 meV more in the first or 8 meV in the second, and that gain is counted. One that runs out of steps may have up to 50 meV left. The size correction (after Kumagai and Oba) uses a static permittivity of 14.6 to 17.7 by axis. Of three sites it is on the one that is lowest at a charge of +1, by 0.05 and 0.11 eV in PBEsol. Its other charges were started only there, and on another site its levels may differ.", "Aligned by the mean electrostatic potential, HSE06's valence-band top lies 0.36 eV below r²SCAN's, and its conduction-band bottom 0.10 eV above r²SCAN's, whose gap is 1.44 eV with the supercell's settings. The 4f electrons of Tb and Ho are held in the core, so any band edge, level or trapping that they would bring is left out. Unless it is said below, a deep level stays put while those edges move, so its depth changes by that edge's shift.", "The level (+1/0) is shallow: no deeper state of its electron was found by a search that began in PBEsol, and a hydrogen-like model with a calculated band mass of 0.72 free-electron masses binds it by roughly 0.038 eV.", "At a charge of +1, it has 6 S at 2.52 to 2.62 Å, where Ho had 6 S at 2.64 to 2.76 Å.", "These energies put the crystal 3 meV per atom above its competing phases of other formulas, which is within the functional's error, so it is taken as level with them, which narrows the chemical potentials' range or fixes them.", "Where Zr has a partly filled d or f shell, its levels are less sure, since r²SCAN misplaces such a shell. At a charge of −1 the extra electrons spread widely from each of the search's usual starting structures that settled in PBEsol, whose conduction band lies too low. So four distorted starting structures were relaxed again at a k-point where that band lies 0.58 eV higher. None gave a settled structure with those electrons localised in the gap. A DX centre isn't ruled out.", "With the Fermi level at the valence-band top, the formation energy is 2.58 eV at a charge of −1. By these runs that charge is never stable, and in a larger cell the defect may not keep it.", "With the Fermi level less than 1.52 eV above the valence-band top its energy is below zero, so it would form until it had pushed the Fermi level back."], "on_the_method": {"known_error": "Twenty donors' levels were 0.15 eV from measured ones on average, but the seven deeper than 0.1 eV were 0.4 off and the worst 1.4; formation energies were 0.5 eV off for Schottky and Frenkel pairs, nearly all in halides, and a like calculation of neutral oxygen vacancies was 0.8 eV off."}}, "run_times": {"this_property": ["Our DFT code, r²SCAN single point (20 atoms, 24 k-points): 16 s on 4 vCPUs (Intel Xeon).", "Our DFT code, HSE06 single point (20 atoms, 48 k-points): 2.0 min on 32 vCPUs (Intel Xeon).", "Our DFT code, r²SCAN single point with band energies (20 atoms, 48 k-points, bands at 4 k-points): 31 s on 4 vCPUs (Intel Xeon).", "Our DFT code, r²SCAN DFPT Γ-point phonons, permittivity and Born charges with their ground state (20 atoms, 48 k-points, 336-point k-mesh for the field's response in a reduced basis): 26 min on 16 vCPUs (Intel Xeon).", "pydefect, finite-size charge corrections, 15 runs: 2 s each on 4 vCPUs, summing to 30 s.", "Its runs, timed or not, include those on the perfect crystal, and any on an element, but not those behind its hull of competing phases."]}}